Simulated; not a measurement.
{"material": "amorphous Mg₀.₈Ti₀.₂O₀.₈₇N₀.₂₂ on GaSb", "family": "amorphous insulators on silicon, germanium and other cubic channels", "design": {"channel": "GaSb", "host": "Mg", "guest": "Ti", "share": 0.2, "nitrogen": 0.2}, "what": "one periodic stack of amorphous Mg₀.₈Ti₀.₂O₀.₈₇N₀.₂₂ and GaSb(001), with two interfaces", "formula": "Ga48Mg73Ti18N22O88Sb40", "method": "A stack is periodic, with two abrupt interfaces on GaSb(001), and has no native oxide, interlayer, hydrogen or fixed charge. Both of the channel's faces end in Ga. The insulator has just enough extra anions to take the electrons of the faces' cut bonds. The insulator was melted and quenched between the faces by the learned potential PET-MAD, with every mass set to 25 u, under restraints that keep the channel whole, its back bonds free of anions, the anions apart and the film unpolarised. Then r²SCAN relaxed it for up to about eight steps at one k-point, with the channel's inner planes held, and lined up the two sides by the potentials at their atoms. The insulator's edges are medians over 6 cells of the glass alone, which PET-MAD quenched and r²SCAN relaxed. They are from PBE0 with 1/ε∞ of exact exchange, in one snapshot of PET-MAD's zero-point and 300 K vibrations. The channel's edges are HSE06's at r²SCAN's lattice, with the valence edge raised as spin–orbit coupling raises r²SCAN's. The code is our DFT code, but for the channel's lattice and spin–orbit shift and the glass's ε∞, which are VASP's.", "check_against_measurements": {"summary": "This method failed its check, against internal photoemission from one group on 12 channels and photoemission from seven groups on silicon. Between channels, a change in the insulator's conduction edge over the channel's valence edge was 0.68 eV off (root mean square), where 0.5 was allowed and predicting no change gives 0.70. A change of insulator was 0.69 eV off for electrons, against 0.64, and 0.87 for holes, against 0.92. Without silica, both were about twice as far off as predicting no change. Against internal photoemission, the conduction edges of insulators other than silica lay 0.5 eV too low on silicon, on average, and 0.5 eV too high on germanium. Barriers for holes were 0.7 eV too high on average, and Al₂O₃'s and HfO₂'s on silicon 0.9 to 2.3 eV too high. Nine of the alloy channels weren't compared, SiGe among them. The channel's gap, which the barrier for electrons subtracts, is unchecked, as are the density, the permittivity and the bonds.", "properties": {}}, "caveats": ["The potential feels no long-range field, and it sets where the ions near the interface end up, and so the interface's dipole. Melting eight pairs again in r²SCAN moved their mean barriers by up to 0.7 eV, and the standard errors leave that out.", "A stack has a gap if r²SCAN gives it over 0.3 eV at its one k-point. The others are averaged in, and the mean is unsound if they are the majority.", "By our own rule, a cell is partly crystallised if its cations' strongest Bragg peak is over half a perfect crystal's. Glassy ones have 0.15 to 0.4 of it, and some lie between.", "The hybrid's gaps of these glasses can miss those of real films by about 2 eV either way. Silica's is 9.9 eV against a measured 8.9 (Afanas'ev and Stesmans, 2000)."], "this_stack": {"electron_barrier_ev": 0.824, "hole_barrier_ev": 3.481, "r2scan_gap_at_one_k_point_ev": 0.718}, "mean_of_all_stacks": {"electron_barrier_ev": 1.686, "hole_barrier_ev": 2.619, "percent_with_a_gap": 100.0}, "partly_crystallised": false, "strongest_bragg_peak_of_the_cations": 0.281, "mean_atom_of_the_channel_faces": {"bonds_to_insulator_anions": 1.938, "bonds_to_insulator_cations": 0.625, "bonds_along_the_face": 0.0, "share_with_under_four_bonds": 0.0}, "largest_force_left_ev_angstrom": 0.082, "quench_ps": 14.1, "structure_from_learned_potential": {"lattice_angstrom": [[12.272, 0.0, 0.0], [0.0, 12.272, 0.0], [0.0, 0.0, 34.247]], "sites_fractional": [["Ga", 0.0052, 0.0288, 0.4629], ["Ga", 0.2206, 0.2264, 0.4427], ["Ga", 0.9812, 0.4814, 0.4553], ["Ga", 0.2414, 0.8172, 0.4591], ["Ga", 0.4725, 0.9531, 0.4539], ["Ga", 0.8029, 0.3111, 0.4404], ["Ga", 0.5196, 0.5298, 0.4467], ["Ga", 0.7153, 0.7346, 0.4396], ["Sb", 0.1188, 0.3811, 0.4044], ["Sb", 0.3771, 0.1147, 0.4065], ["Sb", 0.1092, 0.893, 0.4062], ["Sb", 0.3608, 0.6367, 0.4095], ["Sb", 0.626, 0.3811, 0.4032], ["Sb", 0.8766, 0.1283, 0.4086], ["Sb", 0.6127, 0.8802, 0.4001], ["Sb", 0.8777, 0.6241, 0.4051], ["Ga", 0.9996, 0.2501, 0.3596], ["Ga", 0.2488, 0.999, 0.3595], ["Ga", 0.0012, 0.7505, 0.3602], ["Ga", 0.2548, 0.5047, 0.3609], ["Ga", 0.499, 0.2465, 0.3603], ["Ga", 0.7515, 0.005, 0.3597], ["Ga", 0.4888, 0.7428, 0.3592], ["Ga", 0.7528, 0.5036, 0.3582], ["Sb", 0.125, 0.125, 0.3135], ["Sb", 0.375, 0.375, 0.3135], ["Sb", 0.125, 0.625, 0.3135], ["Sb", 0.375, 0.875, 0.3135], ["Sb", 0.625, 0.125, 0.3135], ["Sb", 0.875, 0.375, 0.3135], ["Sb", 0.625, 0.625, 0.3135], ["Sb", 0.875, 0.875, 0.3135], ["Ga", 0.0, 0.0, 0.2688], ["Ga", 0.25, 0.25, 0.2688], ["Ga", 0.0, 0.5, 0.2688], ["Ga", 0.25, 0.75, 0.2688], ["Ga", 0.5, 0.0, 0.2688], ["Ga", 0.75, 0.25, 0.2688], ["Ga", 0.5, 0.5, 0.2688], ["Ga", 0.75, 0.75, 0.2688], ["Sb", 0.125, 0.375, 0.224], ["Sb", 0.375, 0.125, 0.224], ["Sb", 0.125, 0.875, 0.224], ["Sb", 0.375, 0.625, 0.224], ["Sb", 0.625, 0.375, 0.224], ["Sb", 0.875, 0.125, 0.224], ["Sb", 0.625, 0.875, 0.224], ["Sb", 0.875, 0.625, 0.224], ["Ga", 0.0, 0.25, 0.1792], ["Ga", 0.25, 0.0, 0.1792], ["Ga", 0.0, 0.75, 0.1792], ["Ga", 0.25, 0.5, 0.1792], ["Ga", 0.5, 0.25, 0.1792], ["Ga", 0.75, 0.0, 0.1792], ["Ga", 0.5, 0.75, 0.1792], ["Ga", 0.75, 0.5, 0.1792], ["Sb", 0.125, 0.125, 0.1344], ["Sb", 0.375, 0.375, 0.1344], ["Sb", 0.125, 0.625, 0.1344], ["Sb", 0.375, 0.875, 0.1344], ["Sb", 0.625, 0.125, 0.1344], ["Sb", 0.875, 0.375, 0.1344], ["Sb", 0.625, 0.625, 0.1344], ["Sb", 0.875, 0.875, 0.1344], ["Ga", 0.0081, 0.9909, 0.0889], ["Ga", 0.2476, 0.2557, 0.0886], ["Ga", 0.004, 0.4962, 0.0886], ["Ga", 0.2562, 0.7485, 0.0855], ["Ga", 0.5057, 0.9915, 0.0907], ["Ga", 0.7474, 0.2553, 0.0885], ["Ga", 0.5001, 0.497, 0.0875], ["Ga", 0.7513, 0.7493, 0.0884], ["Sb", 0.1358, 0.3873, 0.0405], ["Sb", 0.3809, 0.1228, 0.0498], ["Sb", 0.1343, 0.8763, 0.0375], ["Sb", 0.385, 0.6224, 0.0397], ["Sb", 0.6297, 0.3827, 0.0399], ["Sb", 0.8755, 0.1185, 0.0494], ["Sb", 0.6125, 0.8588, 0.0432], ["Sb", 0.8848, 0.6273, 0.045], ["Ga", 0.0224, 0.2277, 0.0096], ["Ga", 0.2479, 0.0399, 0.9978], ["Ga", 0.0272, 0.7225, 0.9934], ["Ga", 0.2466, 0.5332, 0.9862], ["Ga", 0.5228, 0.2177, 0.0045], ["Ga", 0.7332, 0.0029, 0.0075], ["Ga", 0.5224, 0.7127, 0.9827], ["Ga", 0.7388, 0.5441, 0.9954], ["O", 0.5416, 0.6561, 0.5388], ["O", 0.6681, 0.2685, 0.8301], ["Mg", 0.6853, 0.5417, 0.9185], ["O", 0.4448, 0.2329, 0.9578], ["Mg", 0.781, 0.4789, 0.5902], ["Mg", 0.0924, 0.5447, 0.8234], ["O", 0.0802, 0.2099, 0.5607], ["N", 0.1396, 0.6324, 0.967], ["Ti", 0.7816, 0.7551, 0.5936], ["Mg", 0.9946, 0.8742, 0.9168], ["Ti", 0.812, 0.7397, 0.853], ["Ti", 0.4585, 0.1555, 0.6454], ["O", 0.9618, 0.2352, 0.9586], ["Mg", 0.1046, 0.7535, 0.8545], ["Mg", 0.5629, 0.4867, 0.5349], ["Mg", 0.8359, 0.9673, 0.8483], ["O", 0.4182, 0.8216, 0.5637], ["Mg", 0.4127, 0.0254, 0.8293], ["Mg", 0.0387, 0.3783, 0.8796], ["O", 0.8864, 0.8725, 0.5972], ["Mg", 0.5499, 0.3405, 0.8652], ["N", 0.5208, 0.1832, 0.696], ["O", 0.5983, 0.2991, 0.5292], ["Ti", 0.8764, 0.3481, 0.6607], ["Mg", 0.2049, 0.9797, 0.9019], ["O", 0.7693, 0.6067, 0.8732], ["O", 0.1317, 0.2544, 0.8896], ["O", 0.8439, 0.6951, 0.5474], ["Mg", 0.2696, 0.4888, 0.7532], ["O", 0.3142, 0.0148, 0.7792], ["N", 0.1059, 0.6807, 0.5876], ["Ti", 0.5824, 0.8717, 0.8325], ["Mg", 0.4262, 0.3724, 0.9318], ["Mg", 0.1416, 0.652, 0.5271], ["N", 0.0676, 0.9501, 0.7682], ["O", 0.1709, 0.3331, 0.689], ["Mg", 0.1617, 0.1553, 0.6939], ["O", 0.5493, 0.4576, 0.9068], ["Ti", 0.0423, 0.9013, 0.7128], ["Mg", 0.6223, 0.979, 0.6053], ["Mg", 0.4972, 0.2952, 0.5848], ["O", 0.8806, 0.355, 0.8821], ["O", 0.7287, 0.1057, 0.7422], ["O", 0.5811, 0.1594, 0.6092], ["Mg", 0.4931, 0.5712, 0.7282], ["Mg", 0.2362, 0.9618, 0.6411], ["O", 0.4407, 0.9655, 0.7206], ["Ti", 0.1004, 0.4737, 0.7006], ["Mg", 0.6924, 0.6656, 0.5175], ["Mg", 0.3283, 0.7571, 0.8577], ["O", 0.8606, 0.9524, 0.7919], ["Mg", 0.3836, 0.9522, 0.5291], ["O", 0.4199, 0.3977, 0.7306], ["O", 0.8248, 0.7191, 0.8001], ["Mg", 0.8692, 0.4915, 0.8529], ["Ti", 0.4061, 0.1327, 0.9156], ["Mg", 0.2846, 0.7295, 0.5918], ["O", 0.0014, 0.3246, 0.6314], ["O", 0.0245, 0.5751, 0.496], ["Mg", 0.1262, 0.9337, 0.5345], ["Mg", 0.7782, 0.7892, 0.9577], ["Mg", 0.8945, 0.5462, 0.5267], ["N", 0.6606, 0.656, 0.9654], ["O", 0.3049, 0.0303, 0.9452], ["O", 0.8908, 0.1152, 0.8439], ["O", 0.6285, 0.5646, 0.7642], ["Mg", 0.8926, 0.0867, 0.9397], ["O", 0.4223, 0.1963, 0.5485], ["O", 0.7285, 0.5078, 0.5362], ["O", 0.9077, 0.3798, 0.7106], ["Mg", 0.754, 0.1832, 0.6049], ["Mg", 0.7712, 0.4777, 0.7371], ["O", 0.028, 0.5703, 0.6629], ["O", 0.6654, 0.6276, 0.6071], ["Mg", 0.7223, 0.5947, 0.6665], ["Mg", 0.3384, 0.5296, 0.8296], ["O", 0.1964, 0.814, 0.8996], ["Mg", 0.0336, 0.1343, 0.8677], ["N", 0.3773, 0.8547, 0.4792], ["Mg", 0.5756, 0.1394, 0.5371], ["Mg", 0.7945, 0.2299, 0.8627], ["O", 0.2131, 0.8507, 0.8239], ["O", 0.7832, 0.2282, 0.6644], ["N", 0.9384, 0.7485, 0.9482], ["O", 0.6838, 0.8459, 0.727], ["O", 0.1047, 0.9621, 0.5959], ["O", 0.0461, 0.8017, 0.6676], ["Mg", 0.5291, 0.8453, 0.7424], ["Ti", 0.4278, 0.7684, 0.6581], ["Mg", 0.8154, 0.2409, 0.7351], ["Mg", 0.5228, 0.6124, 0.807], ["N", 0.8708, 0.3892, 0.4799], ["Mg", 0.7124, 0.7057, 0.7577], ["O", 0.628, 0.1146, 0.9893], ["Mg", 0.4611, 0.894, 0.917], ["Mg", 0.1042, 0.1749, 0.9381], ["Mg", 0.0387, 0.8171, 0.6112], ["O", 0.2789, 0.2736, 0.4892], ["O", 0.1857, 0.4587, 0.6011], ["Mg", 0.1862, 0.7117, 0.6842], ["Ti", 0.9618, 0.8332, 0.7865], ["O", 0.8128, 0.6168, 0.717], ["O", 0.12, 0.1279, 0.4685], ["O", 0.7965, 0.4648, 0.6455], ["Ti", 0.4268, 0.3452, 0.7851], ["N", 0.9453, 0.7902, 0.7371], ["Mg", 0.2033, 0.725, 0.7833], ["O", 0.8072, 0.313, 0.5761], ["O", 0.0161, 0.5467, 0.8757], ["N", 0.0429, 0.0308, 0.9137], ["O", 0.4356, 0.6574, 0.6187], ["N", 0.0761, 0.4948, 0.7533], ["O", 0.9101, 0.0964, 0.605], ["N", 0.4255, 0.7476, 0.9409], ["O", 0.7895, 0.465, 0.9528], ["Mg", 0.6654, 0.923, 0.5194], ["O", 0.4085, 0.2708, 0.8838], ["O", 0.3065, 0.1696, 0.7158], ["O", 0.57, 0.0046, 0.8091], ["O", 0.1598, 0.153, 0.6342], ["O", 0.545, 0.8451, 0.6353], ["Mg", 0.3264, 0.5007, 0.5768], ["O", 0.2506, 0.0401, 0.5427], ["Ti", 0.0601, 0.1079, 0.5991], ["O", 0.2267, 0.5514, 0.6993], ["Mg", 0.6344, 0.1497, 0.7902], ["O", 0.47, 0.4583, 0.4903], ["O", 0.7922, 0.7452, 0.6507], ["Mg", 0.9664, 0.3284, 0.575], ["O", 0.2195, 0.6359, 0.8348], ["Ti", 0.1811, 0.9863, 0.8018], ["N", 0.7135, 0.8517, 0.8599], ["O", 0.1676, 0.9939, 0.693], ["O", 0.2959, 0.6268, 0.5445], ["Mg", 0.2601, 0.2431, 0.8533], ["O", 0.6309, 0.627, 0.464], ["N", 0.3709, 0.2706, 0.6316], ["Mg", 0.5346, 0.5338, 0.6267], ["O", 0.3738, 0.0409, 0.6268], ["Ti", 0.0646, 0.551, 0.6081], ["O", 0.5201, 0.429, 0.8162], ["N", 0.2871, 0.8037, 0.6471], ["Mg", 0.1869, 0.1719, 0.5175], ["Mg", 0.6766, 0.8468, 0.6713], ["Mg", 0.2824, 0.9266, 0.7278], ["Mg", 0.9663, 0.0906, 0.7922], ["Mg", 0.9005, 0.8086, 0.508], ["O", 0.3102, 0.0823, 0.869], ["O", 0.4722, 0.1923, 0.7803], ["Mg", 0.447, 0.592, 0.9126], ["Ti", 0.4301, 0.1126, 0.7344], ["Ti", 0.6642, 0.0758, 0.937], ["N", 0.9669, 0.9625, 0.5114], ["N", 0.5247, 0.0483, 0.9096], ["Mg", 0.7974, 0.9576, 0.7397], ["O", 0.7135, 0.9962, 0.6522], ["O", 0.948, 0.2315, 0.7662], ["N", 0.7556, 0.1776, 0.9177], ["Mg", 0.6753, 0.4054, 0.7966], ["O", 0.1188, 0.1078, 0.8218], ["O", 0.3363, 0.4976, 0.9433], ["O", 0.4781, 0.4507, 0.5823], ["O", 0.0534, 0.3863, 0.8229], ["O", 0.4352, 0.6303, 0.8568], ["O", 0.5689, 0.7706, 0.793], ["Mg", 0.3345, 0.3149, 0.6911], ["O", 0.9494, 0.4922, 0.5768], ["Mg", 0.0115, 0.6115, 0.9273], ["O", 0.1607, 0.7985, 0.5054], ["Mg", 0.9217, 0.7027, 0.6854], ["O", 0.4732, 0.7252, 0.7067], ["Mg", 0.8697, 0.9786, 0.6448], ["O", 0.6891, 0.3411, 0.7428], ["O", 0.1452, 0.1482, 0.991], ["O", 0.7471, 0.8071, 0.4885], ["O", 0.711, 0.0514, 0.5568], ["O", 0.9253, 0.9874, 0.6977], ["Mg", 0.4034, 0.7148, 0.5156], ["N", 0.7696, 0.9638, 0.954], ["N", 0.6666, 0.8315, 0.5712], ["O", 0.5802, 0.5045, 0.6802], ["O", 0.043, 0.6985, 0.8017], ["Mg", 0.7492, 0.3501, 0.5235], ["Mg", 0.1721, 0.3193, 0.6305], ["O", 0.446, 0.8748, 0.8577], ["Mg", 0.5701, 0.3541, 0.7061], ["O", 0.3807, 0.5878, 0.7745], ["Ti", 0.9774, 0.3798, 0.7782], ["Mg", 0.4284, 0.3069, 0.504], ["Mg", 0.8361, 0.3206, 0.9369], ["N", 0.298, 0.3729, 0.806], ["O", 0.5319, 0.0044, 0.5048], ["O", 0.9453, 0.8271, 0.86], ["N", 0.8532, 0.4648, 0.7913], ["Mg", 0.6757, 0.1189, 0.6882], ["O", 0.2022, 0.7917, 0.7324], ["Mg", 0.9305, 0.618, 0.7665], ["Mg", 0.2565, 0.7397, 0.9456], ["Ti", 0.541, 0.7447, 0.583], ["Mg", 0.3179, 0.1348, 0.5849], ["Mg", 0.8682, 0.0034, 0.5582]]}, "structure_after_r2scan": {"lattice_angstrom": [[12.272, 0.0, 0.0], [0.0, 12.272, 0.0], [0.0, 0.0, 34.247]], "sites_fractional": [["Ga", 0.0058, 0.0179, 0.4617], ["Ga", 0.2168, 0.2215, 0.4423], ["Ga", 0.9806, 0.482, 0.4535], ["Ga", 0.2471, 0.8064, 0.4562], ["Ga", 0.4735, 0.9503, 0.4526], ["Ga", 0.8052, 0.3114, 0.4403], ["Ga", 0.5172, 0.5228, 0.4459], ["Ga", 0.7114, 0.7283, 0.4387], ["Sb", 0.1179, 0.3781, 0.4045], ["Sb", 0.3768, 0.1137, 0.4074], ["Sb", 0.1108, 0.8885, 0.4059], ["Sb", 0.3592, 0.6331, 0.4094], ["Sb", 0.6265, 0.3782, 0.4032], ["Sb", 0.8758, 0.1265, 0.4096], ["Sb", 0.6135, 0.8775, 0.3996], ["Sb", 0.8758, 0.6232, 0.4047], ["Ga", 0.998, 0.2487, 0.3593], ["Ga", 0.2488, 0.9987, 0.3592], ["Ga", 0.0005, 0.7498, 0.3595], ["Ga", 0.2519, 0.5022, 0.3602], ["Ga", 0.4982, 0.2446, 0.3599], ["Ga", 0.7516, 0.0051, 0.3594], ["Ga", 0.4873, 0.742, 0.3589], ["Ga", 0.7519, 0.502, 0.3576], ["Sb", 0.125, 0.125, 0.3135], ["Sb", 0.375, 0.375, 0.3135], ["Sb", 0.125, 0.625, 0.3135], ["Sb", 0.375, 0.875, 0.3135], ["Sb", 0.625, 0.125, 0.3135], ["Sb", 0.875, 0.375, 0.3135], ["Sb", 0.625, 0.625, 0.3135], ["Sb", 0.875, 0.875, 0.3135], ["Ga", 0.0, 0.0, 0.2688], ["Ga", 0.25, 0.25, 0.2688], ["Ga", 0.0, 0.5, 0.2688], ["Ga", 0.25, 0.75, 0.2688], ["Ga", 0.5, 0.0, 0.2688], ["Ga", 0.75, 0.25, 0.2688], ["Ga", 0.5, 0.5, 0.2688], ["Ga", 0.75, 0.75, 0.2688], ["Sb", 0.125, 0.375, 0.224], ["Sb", 0.375, 0.125, 0.224], ["Sb", 0.125, 0.875, 0.224], ["Sb", 0.375, 0.625, 0.224], ["Sb", 0.625, 0.375, 0.224], ["Sb", 0.875, 0.125, 0.224], ["Sb", 0.625, 0.875, 0.224], ["Sb", 0.875, 0.625, 0.224], ["Ga", 0.0, 0.25, 0.1792], ["Ga", 0.25, 0.0, 0.1792], ["Ga", 0.0, 0.75, 0.1792], ["Ga", 0.25, 0.5, 0.1792], ["Ga", 0.5, 0.25, 0.1792], ["Ga", 0.75, 0.0, 0.1792], ["Ga", 0.5, 0.75, 0.1792], ["Ga", 0.75, 0.5, 0.1792], ["Sb", 0.125, 0.125, 0.1344], ["Sb", 0.375, 0.375, 0.1344], ["Sb", 0.125, 0.625, 0.1344], ["Sb", 0.375, 0.875, 0.1344], ["Sb", 0.625, 0.125, 0.1344], ["Sb", 0.875, 0.375, 0.1344], ["Sb", 0.625, 0.625, 0.1344], ["Sb", 0.875, 0.875, 0.1344], ["Ga", 0.0075, 0.9913, 0.0887], ["Ga", 0.2468, 0.2572, 0.0886], ["Ga", 0.0031, 0.498, 0.0884], ["Ga", 0.2561, 0.7498, 0.0849], ["Ga", 0.5045, 0.9917, 0.0907], ["Ga", 0.7465, 0.2564, 0.0886], ["Ga", 0.5003, 0.4969, 0.0871], ["Ga", 0.7507, 0.7494, 0.0883], ["Sb", 0.1351, 0.3889, 0.04], ["Sb", 0.3802, 0.1241, 0.0502], ["Sb", 0.1333, 0.877, 0.0367], ["Sb", 0.3842, 0.6222, 0.0389], ["Sb", 0.6312, 0.3846, 0.0391], ["Sb", 0.8737, 0.1189, 0.0494], ["Sb", 0.6089, 0.8569, 0.0429], ["Sb", 0.8848, 0.6294, 0.0443], ["Ga", 0.0181, 0.2309, 0.0097], ["Ga", 0.2443, 0.0447, 0.9989], ["Ga", 0.0273, 0.7228, 0.9927], ["Ga", 0.2456, 0.5314, 0.9859], ["Ga", 0.5227, 0.2188, 0.0055], ["Ga", 0.7307, 0.0024, 0.0089], ["Ga", 0.5209, 0.712, 0.9822], ["Ga", 0.7407, 0.5451, 0.9945], ["O", 0.5382, 0.6473, 0.5374], ["O", 0.6686, 0.2694, 0.828], ["Mg", 0.6881, 0.5415, 0.9177], ["O", 0.4473, 0.2316, 0.9581], ["Mg", 0.7807, 0.4697, 0.5884], ["Mg", 0.095, 0.5399, 0.8272], ["O", 0.0805, 0.2005, 0.5586], ["N", 0.1383, 0.6299, 0.9669], ["Ti", 0.78, 0.7428, 0.5917], ["Mg", 0.0102, 0.8661, 0.9158], ["Ti", 0.815, 0.7311, 0.8506], ["Ti", 0.4596, 0.1456, 0.6434], ["O", 0.9609, 0.2352, 0.9583], ["Mg", 0.11, 0.7487, 0.8535], ["Mg", 0.5607, 0.4765, 0.5329], ["Mg", 0.8401, 0.9571, 0.8471], ["O", 0.4153, 0.8142, 0.5622], ["Mg", 0.4152, 0.0229, 0.8284], ["Mg", 0.0369, 0.3703, 0.8799], ["O", 0.8855, 0.86, 0.5969], ["Mg", 0.5511, 0.34, 0.8637], ["N", 0.5243, 0.177, 0.6941], ["O", 0.5975, 0.2894, 0.5282], ["Ti", 0.8749, 0.3322, 0.6564], ["Mg", 0.2037, 0.9844, 0.9017], ["O", 0.7715, 0.5991, 0.8709], ["O", 0.1322, 0.2478, 0.8891], ["O", 0.8419, 0.6836, 0.5461], ["Mg", 0.2669, 0.4792, 0.7513], ["O", 0.3148, 0.0083, 0.7781], ["N", 0.1069, 0.6683, 0.5863], ["Ti", 0.5853, 0.8683, 0.8302], ["Mg", 0.4305, 0.3704, 0.9317], ["Mg", 0.1419, 0.6431, 0.5248], ["N", 0.0721, 0.9361, 0.766], ["O", 0.1724, 0.321, 0.6855], ["Mg", 0.1669, 0.1442, 0.6906], ["O", 0.5523, 0.4558, 0.9059], ["Ti", 0.0446, 0.8895, 0.7107], ["Mg", 0.6245, 0.9685, 0.6033], ["Mg", 0.4975, 0.2847, 0.5819], ["O", 0.8795, 0.3468, 0.8805], ["O", 0.7306, 0.0979, 0.741], ["O", 0.5808, 0.1477, 0.6069], ["Mg", 0.4927, 0.5625, 0.7253], ["Mg", 0.2361, 0.9499, 0.6387], ["O", 0.4442, 0.959, 0.7197], ["Ti", 0.104, 0.4614, 0.6966], ["Mg", 0.69, 0.6562, 0.5162], ["Mg", 0.3369, 0.7503, 0.8568], ["O", 0.8665, 0.9399, 0.7903], ["Mg", 0.3828, 0.9457, 0.527], ["O", 0.4171, 0.3939, 0.7298], ["O", 0.8283, 0.7084, 0.7978], ["Mg", 0.8697, 0.4823, 0.851], ["Ti", 0.4058, 0.1303, 0.9167], ["Mg", 0.2848, 0.7181, 0.5898], ["O", 0.0012, 0.313, 0.628], ["O", 0.0183, 0.58, 0.4943], ["Mg", 0.1284, 0.9201, 0.5319], ["Mg", 0.7792, 0.7903, 0.957], ["Mg", 0.8904, 0.5329, 0.5235], ["N", 0.6601, 0.6564, 0.9646], ["O", 0.2944, 0.0443, 0.9456], ["O", 0.8875, 0.1072, 0.8427], ["O", 0.6205, 0.5607, 0.7636], ["Mg", 0.8911, 0.0823, 0.9403], ["O", 0.421, 0.185, 0.5463], ["O", 0.7241, 0.4978, 0.535], ["O", 0.9078, 0.3588, 0.7067], ["Mg", 0.7542, 0.169, 0.6008], ["Mg", 0.7929, 0.4571, 0.7318], ["O", 0.026, 0.554, 0.6599], ["O", 0.6686, 0.6156, 0.6056], ["Mg", 0.722, 0.583, 0.6645], ["Mg", 0.3409, 0.5206, 0.83], ["O", 0.1789, 0.8193, 0.9015], ["Mg", 0.0299, 0.1278, 0.8678], ["N", 0.3807, 0.8495, 0.4774], ["Mg", 0.5762, 0.1296, 0.5352], ["Mg", 0.7914, 0.2229, 0.862], ["O", 0.2234, 0.838, 0.8231], ["O", 0.7835, 0.2129, 0.66], ["N", 0.9376, 0.747, 0.9475], ["O", 0.6883, 0.8349, 0.7251], ["O", 0.1071, 0.9451, 0.5945], ["O", 0.0501, 0.7879, 0.6664], ["Mg", 0.5328, 0.8362, 0.7393], ["Ti", 0.4302, 0.7596, 0.656], ["Mg", 0.82, 0.2306, 0.7344], ["Mg", 0.5178, 0.6141, 0.8045], ["N", 0.8731, 0.3884, 0.4805], ["Mg", 0.7166, 0.6919, 0.7549], ["O", 0.6288, 0.1162, 0.9912], ["Mg", 0.4751, 0.8846, 0.9147], ["Mg", 0.1033, 0.1713, 0.9389], ["Mg", 0.0373, 0.8035, 0.6098], ["O", 0.274, 0.269, 0.4893], ["O", 0.186, 0.4451, 0.5983], ["Mg", 0.192, 0.7035, 0.6836], ["Ti", 0.9691, 0.8203, 0.7845], ["O", 0.8136, 0.6036, 0.7153], ["O", 0.1193, 0.1189, 0.4675], ["O", 0.7935, 0.4507, 0.6441], ["Ti", 0.425, 0.3365, 0.7836], ["N", 0.9545, 0.7729, 0.7356], ["Mg", 0.2246, 0.7065, 0.7823], ["O", 0.8064, 0.3021, 0.5743], ["O", 0.0134, 0.5366, 0.8771], ["N", 0.0391, 0.0289, 0.9148], ["O", 0.4388, 0.6502, 0.6167], ["N", 0.0798, 0.4792, 0.7494], ["O", 0.9158, 0.0824, 0.6028], ["N", 0.4219, 0.7448, 0.9394], ["O", 0.7955, 0.4672, 0.9518], ["Mg", 0.6668, 0.9131, 0.5175], ["O", 0.4111, 0.2699, 0.8838], ["O", 0.3097, 0.1627, 0.7136], ["O", 0.5747, 0.0043, 0.8094], ["O", 0.1604, 0.139, 0.6313], ["O", 0.5457, 0.8385, 0.6344], ["Mg", 0.3243, 0.4859, 0.5719], ["O", 0.2477, 0.0308, 0.5423], ["Ti", 0.064, 0.0922, 0.595], ["O", 0.2292, 0.5405, 0.6959], ["Mg", 0.6368, 0.1472, 0.7891], ["O", 0.4663, 0.4484, 0.4892], ["O", 0.7936, 0.732, 0.6494], ["Mg", 0.9655, 0.3166, 0.5714], ["O", 0.2231, 0.6267, 0.8398], ["Ti", 0.1846, 0.9713, 0.8005], ["N", 0.7146, 0.8423, 0.8581], ["O", 0.1697, 0.9828, 0.6914], ["O", 0.2959, 0.6163, 0.5428], ["Mg", 0.2649, 0.2399, 0.8547], ["O", 0.6273, 0.6207, 0.4633], ["N", 0.3727, 0.2601, 0.6297], ["Mg", 0.5349, 0.525, 0.6239], ["O", 0.3733, 0.0312, 0.626], ["Ti", 0.0649, 0.5378, 0.6051], ["O", 0.5152, 0.4244, 0.8138], ["N", 0.2894, 0.7934, 0.6457], ["Mg", 0.1862, 0.1619, 0.516], ["Mg", 0.6804, 0.8366, 0.6691], ["Mg", 0.2856, 0.9177, 0.7261], ["Mg", 0.9678, 0.0788, 0.7919], ["Mg", 0.9035, 0.7907, 0.5037], ["O", 0.3143, 0.0797, 0.8685], ["O", 0.4735, 0.1856, 0.7788], ["Mg", 0.4487, 0.5894, 0.9123], ["Ti", 0.4334, 0.1063, 0.7324], ["Ti", 0.6623, 0.0767, 0.9386], ["N", 0.9697, 0.9465, 0.5105], ["N", 0.523, 0.0429, 0.9123], ["Mg", 0.7985, 0.949, 0.7388], ["O", 0.7153, 0.9856, 0.6504], ["O", 0.9519, 0.2222, 0.7667], ["N", 0.7534, 0.1767, 0.918], ["Mg", 0.6728, 0.4084, 0.7924], ["O", 0.1143, 0.0834, 0.8234], ["O", 0.3394, 0.4951, 0.9439], ["O", 0.4763, 0.4404, 0.5806], ["O", 0.058, 0.3821, 0.8232], ["O", 0.4406, 0.6247, 0.8556], ["O", 0.5648, 0.7691, 0.7908], ["Mg", 0.3362, 0.3077, 0.688], ["O", 0.9487, 0.4812, 0.574], ["Mg", 0.0055, 0.6045, 0.9283], ["O", 0.1718, 0.7878, 0.5043], ["Mg", 0.9236, 0.6898, 0.6835], ["O", 0.4765, 0.7156, 0.7047], ["Mg", 0.8716, 0.969, 0.643], ["O", 0.6926, 0.3347, 0.7405], ["O", 0.1421, 0.1526, 0.9927], ["O", 0.7473, 0.7972, 0.4879], ["O", 0.7148, 0.0415, 0.5561], ["O", 0.9248, 0.9727, 0.6966], ["Mg", 0.3999, 0.7074, 0.5129], ["N", 0.7641, 0.9628, 0.9551], ["N", 0.6656, 0.8216, 0.5699], ["O", 0.5771, 0.4952, 0.6779], ["O", 0.0503, 0.6851, 0.8014], ["Mg", 0.7474, 0.3417, 0.5217], ["Mg", 0.1688, 0.3058, 0.627], ["O", 0.4509, 0.8708, 0.8566], ["Mg", 0.5722, 0.3465, 0.7041], ["O", 0.3628, 0.5918, 0.7747], ["Ti", 0.9849, 0.3698, 0.7782], ["Mg", 0.4264, 0.2954, 0.5009], ["Mg", 0.8349, 0.3191, 0.9361], ["N", 0.2983, 0.3643, 0.8057], ["O", 0.5341, 0.9966, 0.5045], ["O", 0.9485, 0.8172, 0.8578], ["N", 0.8605, 0.456, 0.7887], ["Mg", 0.6786, 0.1091, 0.6861], ["O", 0.2138, 0.7795, 0.7323], ["Mg", 0.9378, 0.6073, 0.7652], ["Mg", 0.2518, 0.7389, 0.9446], ["Ti", 0.5368, 0.7378, 0.5803], ["Mg", 0.3184, 0.125, 0.5835], ["Mg", 0.87, 0.9856, 0.5568]]}, "definitions": "The barrier for holes is the channel's valence edge less the insulator's, and that for electrons is the insulator's conduction edge less the channel's. By our own rule, the glass's valence edge passes over one filled level for every 20 anions, which in oxides usually puts it 0.2 to 0.7 eV under the highest, and with nitrogen can put it further. Its conduction edge passes over up to as many empty levels that are spread over fewer than ten atoms.", "run_times": ["r²SCAN and HSE06 on the channel's crystal in our DFT code (8 atoms): 64 s on 16 vCPUs (AMD EPYC).", "melt, quench and vibrations of the glass with PET-MAD, 6 runs (126 atoms): 1,205 to 3,466 s each on 4 vCPUs (AMD EPYC, Intel Xeon).", "r²SCAN relaxation of the glass in our DFT code, 6 runs (126 atoms): 212 to 1,013 s each on 16 vCPUs (AMD EPYC, Intel Xeon).", "levels of the glass in our DFT code, once with HSE06 and twice with dielectric-dependent PBE0, 6 runs (126 atoms): 487 to 698 s each on 16 vCPUs (AMD EPYC, Intel Xeon).", "melt and quench of the insulator on the channel with PET-MAD, 10 runs (289 atoms): 868 to 2,065 s each on 16 vCPUs (AMD EPYC, Intel Xeon).", "r²SCAN relaxation of the stack in our DFT code, 10 runs (289 atoms): 389 to 1,651 s each on 16 vCPUs (AMD EPYC, Intel Xeon)."]}